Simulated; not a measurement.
{"formula": "K2Zr(IO3)6", "space_group": "R-3", "property": "phonon spectrum", "method": {"name": "harmonic phonons by finite displacements in r²SCAN", "program": "The DFT code for the forces and phonopy 4.13 for the interpolation, with our own scripts for the force constants and sums", "known_error": "In our tests of r²SCAN on insulators without moments, the highest optical frequency at Γ, without any longitudinal shift, was typically 1.3% from the measured one (91 crystals) and the entropy at 298 K 1.2% (62), with nine in ten within about 6 and 4%, but one soft polar mode was 30% too low."}, "notes": ["The force constants are from frozen waves at 4 distinct wavevectors, on a superlattice that is at least 15 Å across.", "The LO–TO splitting is from Born charges and ε∞ found by perturbation theory with r²SCAN.", "The sums over the modes are given whether or not the crystal survives to each temperature, and leave out anharmonicity and thermal expansion.", "An instability between the calculated wavevectors could be missed, as could a weak one to a uniform strain.", "The Debye temperature is that of a Debye spectrum with the same mean frequency, and can lie far from the usual one, which rests on the sound waves.", "The dispersion's lines are in the reciprocal axes of the conventional cell, and run from Γ up to the wave that doubles the primitive cell. A point with * is interpolated, which is least sure for the lowest branches, and can make a real mode imaginary. At ζ = 0 the longitudinal modes have their shift for that direction.", "Wavevectors q are in the reciprocal axes of the conventional cell.", "The values leave out spin–orbit coupling.", "The remaining notes are on the crystal's structure and ground state.", "The gap in r²SCAN is typically 20 to 30% too narrow, by our tests."], "structure": {"cell": {"a": 11.453, "c": 11.488}, "sites": [["K", "6c", 0, 0, 0.3277], ["Zr", "3a", 0, 0, 0], ["I", "18f", 0.0094, 0.3936, 0.7814], ["O", "18f", 0.0498, 0.5772, 0.3555], ["O", "18f", 0.0538, 0.1625, 0.1115], ["O", "18f", 0.0738, 0.552, 0.1166]], "relaxed_in": "r²SCAN", "starting_structure": "a calculated one from the Materials Cloud three-dimensional crystals database, as copied in the data set Massive Atomic Diversity"}, "values": {"has_imaginary_modes": false, "highest_frequency_cm-1": 858, "optical_frequencies_at_gamma_cm-1": [53, 64, 71, 71, 79, 79, 89, 89, 90, 90, 101, 104, 104, 108, 112, 112, 117, 117, 118, 120, 120, 133, 134, 150, 162, 162, 171, 171, 177, 177, 190, 198, 211, 211, 219, 219, 249, 261, 261, 272, 286, 286, 315, 317, 317, 324, 324, 348, 353, 361, 361, 361, 361, 385, 406, 406, 412, 412, 416, 429, 656, 656, 673, 673, 674, 738, 738, 749, 749, 753, 758, 758, 794, 794, 801, 821, 821, 854], "frequencies_at_zone_boundary_cm-1": {"q = (1/2, 0, 1/2)": [37, 40, 46, 55, 63, 66, 68, 77, 79, 84, 85, 90, 93, 97, 99, 101, 105, 106, 114, 115, 117, 123, 130, 131, 134, 139, 149, 155, 158, 167, 173, 183, 190, 191, 199, 210, 210, 213, 228, 252, 255, 264, 264, 283, 287, 314, 316, 322, 332, 336, 345, 354, 358, 365, 370, 376, 378, 407, 408, 416, 420, 426, 429, 632, 669, 673, 691, 694, 739, 744, 749, 755, 757, 766, 790, 795, 801, 808, 819, 824, 855], "q = (0, 1/2, 1)": [45, 47, 55, 58, 59, 63, 73, 75, 76, 80, 86, 87, 92, 95, 98, 106, 107, 112, 113, 113, 117, 124, 128, 128, 136, 136, 140, 151, 157, 164, 176, 182, 193, 193, 202, 208, 211, 212, 217, 239, 261, 268, 268, 269, 282, 315, 322, 325, 334, 342, 344, 348, 364, 364, 377, 380, 381, 396, 416, 420, 421, 426, 426, 627, 663, 672, 696, 700, 737, 738, 750, 756, 766, 767, 788, 793, 799, 810, 812, 823, 856], "q = (0, 0, 3/2)": [47, 47, 56, 64, 64, 65, 65, 72, 83, 83, 86, 87, 87, 96, 101, 101, 106, 106, 108, 111, 116, 122, 128, 128, 130, 130, 149, 149, 162, 163, 182, 182, 184, 195, 204, 206, 206, 212, 212, 252, 253, 253, 260, 277, 277, 334, 334, 334, 334, 334, 337, 347, 371, 371, 378, 378, 385, 403, 403, 413, 424, 424, 424, 633, 633, 688, 688, 706, 748, 748, 749, 751, 751, 779, 795, 795, 799, 807, 807, 817, 855]}, "dispersion_cm-1": {"(ζ, 0, 0)": {"ζ = 0": [0, 0, 0, 53, 64, 71, 71, 79, 88, 89, 89, 90, 90, 101, 104, 108, 108, 112, 112, 117, 118, 120, 120, 123, 133, 134, 150, 162, 171, 171, 175, 177, 181, 190, 198, 211, 211, 219, 226, 249, 261, 261, 272, 286, 306, 315, 317, 317, 324, 333, 348, 353, 361, 361, 361, 379, 385, 406, 412, 412, 417, 426, 429, 656, 673, 673, 674, 736, 737, 738, 749, 753, 758, 758, 776, 794, 801, 805, 821, 821, 854], "ζ = 3/4*": [39, 49, 51, 56, 63, 64, 70, 74, 80, 82, 86, 89, 93, 96, 98, 101, 106, 110, 110, 114, 120, 122, 126, 129, 133, 142, 145, 152, 157, 163, 168, 182, 192, 194, 200, 207, 210, 215, 220, 247, 252, 259, 270, 275, 281, 319, 327, 329, 333, 335, 344, 352, 359, 362, 379, 380, 384, 403, 405, 418, 424, 425, 429, 634, 648, 683, 691, 701, 737, 739, 748, 758, 762, 769, 787, 795, 799, 808, 815, 821, 857], "ζ = 3/2": [45, 47, 55, 58, 59, 63, 73, 75, 76, 80, 86, 87, 92, 95, 98, 106, 107, 112, 113, 113, 117, 124, 128, 128, 136, 136, 140, 151, 157, 164, 176, 182, 193, 193, 202, 208, 211, 212, 217, 239, 261, 268, 268, 269, 282, 315, 322, 325, 334, 342, 344, 348, 364, 364, 377, 380, 381, 396, 416, 420, 421, 426, 426, 627, 663, 672, 696, 700, 737, 738, 750, 756, 766, 767, 788, 793, 799, 810, 812, 823, 856]}, "(ζ, ζ, 0)": {"ζ = 0": [0, 0, 0, 53, 64, 71, 71, 79, 88, 89, 89, 90, 90, 101, 104, 108, 108, 112, 112, 117, 118, 120, 120, 123, 133, 134, 150, 162, 171, 171, 175, 177, 181, 190, 198, 211, 211, 219, 226, 249, 261, 261, 272, 286, 306, 315, 317, 317, 324, 333, 348, 353, 361, 361, 361, 379, 385, 406, 412, 412, 417, 426, 429, 656, 673, 673, 674, 736, 737, 738, 749, 753, 758, 758, 776, 794, 801, 805, 821, 821, 854], "ζ = 1/3*": [34, 38, 52, 57, 63, 66, 70, 75, 78, 81, 86, 87, 93, 95, 102, 105, 107, 110, 112, 114, 121, 123, 126, 129, 133, 138, 144, 152, 159, 166, 171, 187, 190, 193, 195, 207, 212, 218, 226, 243, 253, 263, 273, 279, 282, 315, 320, 325, 334, 338, 344, 353, 362, 363, 377, 379, 381, 398, 415, 416, 422, 425, 427, 632, 665, 672, 692, 707, 737, 740, 750, 756, 764, 766, 784, 796, 797, 806, 818, 823, 856], "ζ = 1/2": [45, 47, 55, 58, 59, 63, 73, 75, 76, 80, 86, 87, 92, 95, 98, 106, 107, 112, 113, 113, 117, 124, 128, 128, 136, 136, 140, 151, 157, 164, 176, 182, 193, 193, 202, 208, 211, 212, 217, 239, 261, 268, 268, 269, 282, 315, 322, 325, 334, 342, 344, 348, 364, 364, 377, 380, 381, 396, 416, 420, 421, 426, 426, 627, 663, 672, 696, 700, 737, 738, 750, 756, 766, 767, 788, 793, 799, 810, 812, 823, 856]}, "(0, 0, ζ)": {"ζ = 0": [0, 0, 0, 53, 71, 71, 79, 79, 87, 89, 89, 90, 90, 104, 104, 106, 108, 112, 112, 117, 117, 119, 120, 120, 133, 146, 150, 162, 162, 171, 171, 177, 177, 190, 198, 211, 211, 219, 219, 249, 261, 261, 274, 286, 286, 317, 317, 321, 324, 324, 348, 353, 361, 361, 361, 361, 401, 406, 406, 412, 412, 417, 444, 656, 656, 673, 673, 680, 738, 749, 749, 753, 758, 758, 794, 794, 800, 821, 821, 830, 854], "ζ = 3/4*": [41, 41, 49, 58, 58, 62, 71, 71, 76, 88, 88, 91, 94, 94, 95, 103, 107, 107, 118, 118, 119, 125, 125, 126, 143, 144, 144, 156, 158, 158, 159, 188, 188, 195, 204, 204, 214, 214, 214, 249, 258, 258, 267, 279, 279, 319, 325, 325, 332, 332, 345, 352, 356, 356, 376, 376, 390, 405, 405, 415, 424, 424, 434, 644, 644, 685, 685, 692, 738, 738, 747, 761, 762, 762, 793, 793, 800, 814, 814, 823, 858], "ζ = 3/2": [47, 47, 56, 64, 64, 65, 65, 72, 83, 83, 86, 87, 87, 96, 101, 101, 106, 106, 108, 111, 116, 122, 128, 128, 130, 130, 149, 149, 162, 163, 182, 182, 184, 195, 204, 206, 206, 212, 212, 252, 253, 253, 260, 277, 277, 334, 334, 334, 334, 334, 337, 347, 371, 371, 378, 378, 385, 403, 403, 413, 424, 424, 424, 633, 633, 688, 688, 706, 748, 748, 749, 751, 751, 779, 795, 795, 799, 807, 807, 817, 855]}}, "density_of_states": {"bin_width_cm-1": 50, "percent_of_modes": [3, 15, 15, 9, 6, 6, 8, 7, 7, 0, 0, 0, 2, 4, 4, 7, 4, 1]}, "mean_frequency_cm-1": 329, "mean_frequency_by_element_cm-1": {"K": 106, "Zr": 220, "I": 193, "O": 405}, "debye_temperature_of_the_mean_frequency_K": 631, "widest_gap_cm-1": 183, "branch_groups": [{"branches": 39, "range_cm-1": [0, 229], "kinetic_energy_percent": {"O": 44, "I": 36, "K": 15}}, {"branches": 6, "range_cm-1": [239, 306], "kinetic_energy_percent": {"O": 81, "Zr": 10}}, {"branches": 18, "range_cm-1": [313, 444], "kinetic_energy_percent": {"O": 87}}, {"branches": 17, "range_cm-1": [627, 830], "kinetic_energy_percent": {"O": 90}}, {"branches": 1, "range_cm-1": [854, 858], "kinetic_energy_percent": {"O": 95}}], "zero_point_energy_meV_per_atom": 61.2, "vibrational_free_energy_meV_per_atom": {"50 K": 61, "100 K": 58, "200 K": 44, "298 K": 22, "600 K": -82, "1000 K": -275}, "vibrational_entropy_J_per_K_mol_atoms": {"50 K": 2.9, "100 K": 8.4, "200 K": 17.7, "298 K": 24.9, "600 K": 40.0, "1000 K": 52.2}, "isochoric_heat_capacity_J_per_K_mol_atoms": {"50 K": 5.3, "100 K": 10.6, "200 K": 16.4, "298 K": 19.5, "600 K": 23.1, "1000 K": 24.2}, "isochoric_specific_heat_at_298_K_J_per_g_K": 0.433, "mean_on_site_force_constant_N_per_m": {"K": 28, "Zr": 344, "I": 591, "O": 213}, "rms_displacement_along_one_axis_at_298_K_Å": {"K": 0.15, "Zr": 0.098, "I": 0.102, "O": 0.132}, "rms_displacement_along_one_axis_at_0_K_Å": {"K": 0.066, "Zr": 0.037, "I": 0.037, "O": 0.067}, "rms_displacement_by_axis_at_298_K_Å": {"K": {"c": 0.149, "perpendicular to c": 0.15}, "Zr": {"c": 0.1, "perpendicular to c": 0.096}, "I": {"c": 0.102, "perpendicular to c": 0.101}, "O": {"c": 0.13, "perpendicular to c": 0.134}}}, "ground_state": {"method": "r²SCAN", "program": "dft", "energy_above_hull_meV_per_atom": 0, "magnetic_order": "none"}, "notes_on_the_results": {"notes": ["The optical frequencies at Γ are without the shift of the longitudinal modes, which takes none above the highest.", "The zone's boundary is listed only where a wave doubles the cell. The softest mode there has 59% of its kinetic energy on I, 24% on O and 12% on Zr, and moves the atoms mostly perpendicular to c."]}, "run_times": {"this_property": ["r²SCAN single point, 29 runs (27 atoms, 24 k-points): 18 to 33 s each on 4 vCPUs (AMD EPYC), summing to 12 min.", "r²SCAN single point, 99 runs (54 atoms, 12 k-points): 12 to 27 s each on 16 vCPUs (AMD EPYC), summing to 28 min.", "r²SCAN DFPT permittivity and Born charges with their ground state (27 atoms, 3×3×3 k-mesh, further k-points of its own for the field's response): 17 s on 16 vCPUs (AMD EPYC).", "phonopy, phonon spectrum and thermal properties from given force constants (27 atoms): 5 s on 4 vCPUs (AMD EPYC).", "phonopy, phonon density of states from given force constants (27 atoms): 3 s on 4 vCPUs (AMD EPYC).", "phonopy, phonon dispersion from given force constants (27 atoms): 2 s on 4 vCPUs (AMD EPYC).", "Together these used 8.3 vCPU-hours."]}}